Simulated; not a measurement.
{"formula": "NaBi2Cl7", "space_group": "P-1", "property": "effective masses", "method": {"name": "r²SCAN+rVV10 without spin–orbit coupling or phonons, as the bare bands' conductivity masses, averaged over each edge's carriers at 300 K", "program": "The DFT code and BoltzTraP2 26.3.1"}, "notes": ["A carrier's mass is the harmonic mean over directions.", "The distance to the next band is the least at one k-point, among the states within 0.1 eV of the edge.", "Spin–orbit coupling on its heavy atoms can change the masses markedly.", "Coordinates of k are in the reciprocal axes of the conventional cell.", "The remaining notes are on the crystal's structure and ground state.", "Without spin–orbit coupling, the gap in r²SCAN+rVV10 of a compound of Pb, Bi or Po can be far wider than the real one, as it is in PbTe and Bi₂Te₃.", "With spin–orbit coupling a gap in r²SCAN+rVV10 is usually too narrow, so it needn't be nearer the real one than the gap without."], "caution": "Some of these results are doubtful; see the notes after them.", "structure": {"cell": {"a": 6.864, "b": 8.478, "c": 10.557, "alpha": 75.06, "beta": 72.52, "gamma": 73.3}, "sites": [["Na", "2i", 0.0751, 0.1409, 0.1037], ["Bi", "2i", 0.3181, 0.6261, 0.1624], ["Bi", "2i", 0.4178, 0.2489, 0.5388], ["Cl", "2i", 0.0899, 0.2585, 0.7971], ["Cl", "2i", 0.1627, 0.3496, 0.3789], ["Cl", "2i", 0.2607, 0.4395, 0.0064], ["Cl", "2i", 0.28, 0.9517, 0.6131], ["Cl", "2i", 0.2999, 0.8706, 0.9571], ["Cl", "2i", 0.2991, 0.8783, 0.287], ["Cl", "2i", 0.3632, 0.5435, 0.6534]], "relaxed_in": "r²SCAN+rVV10", "starting_structure": "a calculated one from the Open Quantum Materials Database"}, "values": {"electron_mass_mₑ": 1.2, "electron_masses_by_direction_mₑ": {"at 10° from [10−1]": 0.74, "at 11° from the normal to the ac plane": 1.3, "at 20° from [101]": 2.2}, "electron_density_of_states_mass_mₑ": 1.2, "effective_density_of_conduction_states_at_300_K_per_cm3": 3.3e+19, "conduction_bottom_at": "zone-boundary point k = (0.5, 0, 0)", "distance_to_the_next_conduction_band_eV": 0.53, "hole_mass_mₑ": 3.1, "hole_masses_by_direction_mₑ": {"at 11° from b": 1.5, "at 18° from the normal to the ab plane": 4.5, "at 20° from a": 13}, "hole_density_of_states_mass_mₑ": 3.9, "effective_density_of_valence_states_at_300_K_per_cm3": 1.9e+20, "valence_top_at": "zone-boundary point k = (0, 0.5, 0.5)", "distance_to_the_next_valence_band_eV": 0.02}, "ground_state": {"method": "r²SCAN+rVV10", "program": "dft", "energy_above_hull_meV_per_atom": 26, "magnetic_order": "none"}, "notes_on_the_results": {"on_the_method": {"known_error": "We have no test on bands as narrow as its holes', whose masses depend strongly on the functional, and whose real carriers often hop as small polarons."}}, "run_times": {"this_property": ["r²SCAN+rVV10 single point with band energies, 6 runs (20 atoms, 18 k-points): from 7 s (bands at 1 k-point) to 78 s (bands at 320 k-points) on 16 vCPUs (Intel Xeon), summing to 4.3 min.", "BoltzTraP2, band interpolation and Boltzmann transport (20 atoms, 9 bands, 561 irreducible k-points): 6 s on 4 vCPUs (Intel Xeon).", "Together these used 70 vCPU-minutes."]}}